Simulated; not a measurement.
{"formula": "URuH6", "space_group": "R-3m", "property": "refractive index and optical absorption", "method": {"name": "r²SCAN by independent particles, moved to HSE06's gap, without excitons, local fields, phonons or spin–orbit coupling", "program": "dft", "known_error": "We have no test on magnets, and in our tests on 54 other crystals with direct gaps over 1.2 eV, it missed the refractive index measured below the gap by 3% on average."}, "notes": ["Spin–orbit coupling, which is left out, splits a partly filled f shell, and may change the gap and this spectrum markedly.", "The onsets share the error of HSE06's gap. We have no test on such magnets, and in our tests on four magnetic dioxides of actinides HSE06 missed the measured gap by 0.3 eV on average.", "Coordinates of k are in the reciprocal axes of the conventional cell.", "The remaining notes are on the crystal's structure and ground state.", "A partly filled 5f shell has several states in r²SCAN, and a calculation can end in one that is up to 0.1 eV per atom above the lowest, with another gap and another ranking of the magnetic orders.", "The ground state's moments on uranium are the spins alone, without the orbital moments that spin–orbit coupling brings. The real moments on uranium, and their order, may be quite different, or they may vanish.", "r²SCAN puts the filled 5f levels of uranium too high and the empty ones too low, so the real gap may be much wider than r²SCAN's.", "r²SCAN can choose the wrong magnetic order, or give one to a crystal that really has none."], "caution": "Some of these results are doubtful; see the notes after them.", "structure": {"cell": {"a": 4.409, "c": 11.478}, "sites": [["U", "3a", 0, 0, 0], ["Ru", "3b", 0, 0, 0.5], ["H", "18h", 0.1521, 0.8479, 0.2483]], "relaxed_in": "r²SCAN", "starting_structure": "a calculated one from the Alexandria database"}, "values": {"refractive_index_at_long_wavelengths": 2.85, "electronic_permittivity": 8.1, "refractive_index_at_589_nm": 3.06, "refractive_index_at_589_nm_by_polarisation": {"across c": 3.05, "along c": 3.08}, "birefringence_at_long_wavelengths": 0.109, "birefringence_at_589_nm": 0.122, "abbe_number": null, "onset_of_direct_absorption_at_1_per_μm_eV": 2.44, "onset_above_band_gap_eV": 0.18, "onset_of_direct_absorption_at_10_per_μm_eV": 2.91, "direct_absorption_at_589_nm_per_μm": 0, "efficiency_of_an_ideal_solar_cell_0.5_μm_thick_by_direct_absorption_percent": 12.2}, "ground_state": {"method": "r²SCAN", "program": "dft", "energy_above_hull_meV_per_atom": 2, "magnetic_order": "ferromagnetic", "kind_of_order_is_decided_in_this_method": false}, "notes_on_the_results": {"notes": ["Every transition is moved up by 1.89 eV, which makes the least direct gap 2.42 eV, as in HSE06. The band gap in HSE06 is 2.26 eV, and without phonons nothing is absorbed between the two.", "The transition across r²SCAN's least direct gap, at a point near k = (0.31, 0.31, 0.04), is weak: its Kane energy 2|p|²/m is 0.01 eV, as a mean over polarisations (0.01 across c and 0.02 along c). No transition at that point up to 3.0 eV higher has a mean Kane energy of 1 eV.", "Some polarisation reaches 1 per μm at 2.42 eV, and at 2.67 eV all of them do, a spread of 0.25 eV.", "Up to 9 eV, the mean ε₂, smoothed by 0.1 eV, has peaks of 2.5 at 3.0 eV, 11 at 5.2 eV and 11 at 5.9 eV.", "The mean index rises by 0.2684 from 656 to 486 nm, for an Abbe number of 7.7, which doesn't count, since the crystal absorbs at or near those wavelengths.", "Sunlight (AM1.5G) offers 9.6 mA/cm² above the band gap of 2.26 eV, of which a film 500 nm thick on a mirror, with no reflection at its front, absorbs 6.8 by direct transitions. With only the radiative loss of a perfect absorber with that gap, a film's efficiency would be 12.2%. That is as uncertain as the absorption near the edge.", "The shift exceeds the gap that it corrects, so the strength of the absorption near the edge is uncertain. Where that absorption is strong, the index is uncertain too, even at long wavelengths. In a magnet one shift for all transitions is crude, and those within an ion's own shell, which colour many such crystals, are missing. Its magnetic order, with its orbitals, has less symmetry than the given structure, and so adds to any difference between polarisations. Domains, or warmth, would average that part out. With uranium, spin–orbit coupling could lower the edge by anything from almost nothing to about 1.2 eV, and no value from this spectrum is corrected for that. If p, d or f levels of uranium form a band edge, spin–orbit coupling mixes them, which can brighten a weak or forbidden transition, though not one that parity forbids, and can shrink the spread between polarisations. r²SCAN misplaces the f levels of uranium, so the transitions from or to them are unreliable.", "The order of its spins splits polarisations that the given structure makes alike, so the spread of the onsets is unsure, and the birefringence may owe something to that order.", "The remaining notes are on the crystal's structure and ground state.", "A distortion to a lower symmetry strains the crystal by up to 2.0% and shifts atoms by up to 0.05 Å, which is averaged out in the structure that is given."]}, "run_times": {"this_property": ["HSE06 single point with band energies, 2 runs (8 atoms, 5×5×5 k-mesh, bands at 8 k-points, spin-polarised): 4.2 to 5.7 min each on 16 vCPUs (Intel Xeon).", "PBEsol+U single point, 3 runs (8 atoms, 48 k-points, spin-polarised): 7 to 18 s each on 4 vCPUs (Intel Xeon), summing to 37 s.", "PBEsol+U search for the lowest filling of the orbitals (8 atoms, 48 k-points, spin-polarised, light settings): 70 s on 4 vCPUs (Intel Xeon).", "r²SCAN single point with independent-particle optics, 2 runs (8 atoms, 576 k-points, spin-polarised): 2.5 min (1 k-point for the optics, 28 empty bands) and 12 min (35 empty bands, k·p interpolation between the k-points) on 4 vCPUs (Intel Xeon).", "Together these used 3.7 vCPU-hours."]}}